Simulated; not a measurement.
{"formula": "Y2PoO2", "space_group": "I4/mmm", "property": "relaxed structure and formation energy", "method": {"name": "r²SCAN", "program": "our DFT code", "known_error": "On oxides and halides in our tests, it missed measured formation enthalpies by 0.07 eV per atom and volumes by 1% on average."}, "notes": ["A learned potential took the relaxation's first steps, and DFT finished it. No distortion of lower symmetry was looked for, except any that an order of spins or orbitals brings, so the crystal may be unstable against one.", "The values with spin–orbit coupling rest on a further run, with no atom moved. All the others leave it out. In our tests on six compounds, our DFT code and VASP differed by 0.01 eV per atom on average in the coupling's effect on the formation energy.", "The hull is built from a list of measured and predicted phases of these elements, in the same method. Most of those were relaxed by a learned potential and then loosely by DFT, which in a few left the potential's cell as it was.", "In our tests the cohesive energies of 22 transition metals missed by 0.4 eV per atom on average, and a compound carries its elements' errors in proportion.", "Without spin–orbit coupling, which lowers free atoms of Tl, Pb, Bi and Po, the cohesive energy is too high.", "The density takes Po's mass number as 209.", "Rough estimates, from structures that learned potentials relaxed, put some other structures of this formula higher, and DFT didn't calculate them.", "Nearly all the compounds of Po from which the hull is built are copies of like elements' compounds, so a missing competing phase is likelier than usual.", "Polonium has no stable isotope, so this crystal is radioactive.", "Without spin–orbit coupling, the gap in r²SCAN of a compound of Pb, Bi or Po can be far wider than the real one, as it is in PbTe and Bi₂Te₃.", "With spin–orbit coupling a gap in r²SCAN is usually too narrow, so it needn't be nearer the real one than the gap without."], "values": {"formation_energy_eV_per_atom": -3.147, "energy_above_hull_meV_per_atom": 0, "cohesive_energy_eV_per_atom": 6.36, "band_gap_eV": 1.07, "gap_is_direct": false, "least_direct_gap_eV": 2.23, "density_g_per_cm3": 7.01, "volume_Å3_per_atom": 19.85, "magnetic_order": "none", "formation_energy_with_spin_orbit_eV_per_atom": -3.101, "band_gap_with_spin_orbit_eV": 0.86, "least_direct_gap_with_spin_orbit_eV": 1.57, "dimensions_of_bonding": 3, "is_polar": false, "nearest_neighbours_Å": {"Y–O": 2.25, "Y–Po": 3.5}, "neighbours": {"Y": "4 O at 2.25 Å, 4 Po at 3.50 Å and 4 Y at 3.52 Å", "Po": "8 Y at 3.50 Å", "O": "4 Y at 2.25 Å"}, "shortest_distances_of_other_pairs_Å": {"Po–Po": 3.96}, "lowest_mixture_of_other_formulas": [{"formula": "Y2O3", "space_group": "Ia-3", "share_of_atoms": 0.667, "formation_energy_eV_per_atom": -3.871, "structure_is_from": "the Materials Project"}, {"formula": "Y2Po3", "space_group": "Fddd", "share_of_atoms": 0.333, "formation_energy_eV_per_atom": -1.377, "structure_is_by_analogy": true}], "energy_above_that_mixture_meV_per_atom": -107}, "structure": {"cell": {"a": 3.963, "c": 12.638}, "sites": [["Y", "4e", 0, 0, 0.3341], ["Po", "2a", 0, 0, 0], ["O", "4d", 0, 0.5, 0.25]], "relaxed_in": "r²SCAN", "before_relaxation": {"source": "a guess, made by putting other elements into another crystal's structure, with its cell estimated from like compounds, by learned potentials and a fit to DFT's volumes", "space_group": "I4/mmm", "cell": {"a": 3.96, "c": 12.502}, "sites": [["Y", "4e", 0, 0, 0.3347], ["Po", "2a", 0, 0, 0], ["O", "4d", 0, 0.5, 0.25]]}}, "notes_on_the_results": {"notes": ["Through its 4 O, Y shares edges with 4 Y, and corners with 4 Y (Y–O–Y 124°). That count leaves out Po.", "The formation energy is relative to hcp Y (ferromagnetic in r²SCAN, unlike the real metal; the moments lower that metal by about 40 meV per Y atom), simple cubic Po and O₂ molecules.", "The relaxed crystal is itself among the listed phases, one built by analogy with a form of Y₂O₂Te.", "No moments survive from a start with parallel spins.", "The band gap is indirect, from a point near k = (0.4, 0, 0) to the zone-boundary point k = (0.5, 0.5, 0). The least direct gap lies at the zone-boundary point k = (0, 0, 1). Here k is in the reciprocal axes of the conventional cell."]}, "run_times": {"relaxation_and_ground_state": ["The learned potential PET-MAD, first guess at the structure, which DFT may not use (5 atoms): 9 s on 4 vCPUs (AMD EPYC).", "Our DFT code, r²SCAN single point, 3 runs (5 atoms): from 4 s (75 k-points) to 13 s (100 k-points, spin-polarised) on 4 vCPUs (Intel Xeon), summing to 26 s.", "Our DFT code, r²SCAN relaxation (5 atoms, 100 k-points, 8 steps): 28 s on 4 vCPUs (Intel Xeon).", "Our DFT code, r²SCAN single point with band energies, 2 runs (5 atoms, 100 k-points): 5 s (bands at 12 k-points) and 9 s (bands at 61 k-points) on 4 vCPUs (Intel Xeon).", "Our DFT code, r²SCAN+SOC single point with band energies (5 atoms, 75 k-points, bands at 10 k-points): 20 s on 4 vCPUs (Intel Xeon).", "Our DFT code, r²SCAN+SOC single point with band energies (5 atoms, 75 k-points, with a search for the band edges over many further k-points): 24 s on 16 vCPUs (Intel Xeon).", "Together these used 13 vCPU-minutes."]}}